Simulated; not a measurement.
{"film": "amorphous La₂Hf₂O₇", "gas": "HF", "bond": "La–O", "reaction": "La–O + HF → La–F + H–O", "method": "Plane-wave PAW DFT in VASP 6.6.1, at Γ, in fixed periodic cells with one molecule and no spin. The learned potential PET-MAD, with D3(BJ), proposed paths from each bond's roomiest sides, chose the bonds that DFT repeats, and chose the optimiser's steps. r²SCAN+rVV10 converged every minimum and saddle on its own forces at 400 eV, and relaxed down both sides of each saddle. Vibrations, and the energies that an outcome or a doubt quotes, are also at those settings. The other energies are single points at those structures, at 600 eV and with harder PAW datasets for most non-metals, in r²SCAN+rVV10, r²SCAN, rev-vdW-DF2 and PBE0-D3(BJ), of which the last three may prefer other structures. The top and the products were also tried as a triplet and with opposed spins, in r²SCAN+rVV10.", "cells": "The film is modelled by 6 periodic cells, with no surface, which were chosen from 8 for a low energy and a wide gap. First the learned potential PET-MAD-S 1.6 quenched them from the melt at a median of about 80 K/ps, with springs to keep hot anions from pairing. r²SCAN, in an earlier build of our DFT code, then aged each by keeping whichever of over 100 local disturbances lowered it, and r²SCAN+rVV10 relaxed it to zero stress. This record uses 2 of them, with their atoms relaxed again in VASP.", "atoms_in_a_cell": {"Hf": 20, "La": 20, "O": 70}, "check_against_measurements": "These reactions missed our check against the literature, which is thin, and covers only H₂O and H₂ at Si–O, Ge–O, Si–Si and Si–N. With zero-point energies, r²SCAN+rVV10's lowest energies of reaction were 0.5 to 1.6 eV under four measured enthalpies, in silica, a sodium silicate and amorphous silicon, with one sign right. That mean error of 1.1 eV, or 530% of their size, misses both our first mark of 35% and the looser 0.3 eV that replaced it. Looking afterwards, we found each measured value between our lowest and typical ones, so these quickly made cells' most strained bonds are probably weaker than those that such measurements see. Only two of three measured orders were right, as H₂ came out harder to free from silicon than from its nitride. Two barriers met their mark of 25% on average, which says little: H₂'s release from silicon was 36% too high, and SiO₂'s typical barrier for H₂O matched a value that a model only extrapolates from the growth of cracks.", "known_errors": "In 14 such reactions of small molecules, all four functionals put the top too low against CCSD(T), by 0.16 to 0.23 eV on average (12 to 18%). So their agreement doesn't bound the error, and a rate may be 10³ to 10⁴ times too high at 25 °C, though tunnelling would raise the true one. Their energies of reaction were 0.03 to 0.05 eV off (4 to 8%). At 26 bonds in films, none of them a sulphide or selenide, our second DFT code agreed in r²SCAN+rVV10 to about 0.01 eV (1 to 2%). So did a 2×2×2 mesh, but for In₂O₃ and silicon's Si–Si, where it was 0.05 to 0.08 eV higher (3 to 13%). The search can miss the molecule's lowest pose near a bond, which leaves a barrier too low. The rest is by the learned potential. In a cell twice as wide, tops moved by 0.05 eV on average (3%) and products by 0.08 eV (13%), mostly down. The choice of random bonds leaves a typical value unsure by about 0.2 eV (11% of a top, and 27% of an energy of reaction), and a lowest value depends on these cells' few most strained bonds. The search is less sure in a film with a metal. In three of six such cases, twice the effort found a top or products 0.3 to 0.4 eV lower (about half the lowest values' mean size). It moved medians by up to 0.4 eV (45% of their mean size) for H₂O, and by up to 1.9 eV (160%) for HBr in Al₂O₃, so a large molecule's typical values in a dense film mean little.", "definitions": "The molecule H–Y splits across one of the film's bonds M–X, to give M–Y and X–H. Here M is La, X is O, and Y is the molecule's F. At a metal, Y usually ends among several cations, of which M is only one and needn't be the nearest, so a film's different bonds can give much the same products. Energies over the free gas include the strain of making room in a cell of fixed volume, which a surface would spare, and which can outweigh the bonds' own energies in a dense film or for a large molecule. The molecule reacts alone, inside the film. A second molecule, a surface, a charge or a radical can lower the barrier greatly. Other reactions, as where H goes to an atom that isn't bonded to M, weren't searched, and may be easier or end lower. These products too may lie lower once they have moved further apart. The top is the path's highest saddle, and the barrier counts from the lowest minimum found before it, which is usually the intact molecule near the bond or bound to M. Its way through the film to that minimum isn't included, and may be the slower step. The potential also proposed other forms of the molecule and of the products near the path's two ends, and the ways between those and the path weren't followed. The energy of reaction is that of the products' lowest form found. Where the film relaxed lower once the gas was taken away, energies count from that. Rates are for one bond, by harmonic transition-state theory, with no tunnelling or back reaction. Only the molecule, M, X and X's own H vibrate, none more softly than 60 cm⁻¹. A prefactor goes with the barrier as given, and so holds the zero-point term. The rate at 1 bar is the rate once there times the chance that a molecule is there, in equilibrium with an ideal gas, and free energies have each gas at 1 bar. The film needn't last at these temperatures.", "search": "The cells have 270 such bonds. The potential searched 16 at random, and 16 more whose tops or products were their cell's lowest in a quicker look at the rest. At the random ones it found the molecule falling apart once it was put there at 14 and the molecule splitting at another bond first at 2. Those counts aren't DFT's.", "summary_eV": {"the lowest top over the free gas": {"note": "Of the 6 bonds studied, the molecule falls apart with no barrier once it's put there at 6. The lowest start with no barrier lies about 0.7 eV under the free gas, in r²SCAN+rVV10."}, "the barrier at the bond with the lowest top": {"note": "Of the 6 bonds studied, the molecule falls apart with no barrier once it's put there at 6."}, "a typical top over the free gas": {"note": "Of the 3 typical bonds studied, the molecule falls apart with no barrier once it's put there at 3."}, "a typical barrier": {"note": "None is given at a metal, where it would mostly measure dragging a bound molecule from another cation to a crowded bond."}}, "methods_agree_on": {"the sign of the lowest energy of reaction": true, "the sign of a typical energy of reaction": true, "the order of their energies of reaction": true}, "bonds": [{"cell": 1, "atoms_M_and_X": [25, 58], "chosen_for": "a low top", "outcome": "Once put beside the bond, the molecule falls apart with no barrier. It was let go from a structure that the potential had relaxed with the molecule held together, which is no minimum, and which r²SCAN+rVV10 at 400 eV puts about 0.6 eV under the free gas. M and X stay bonded in the products.", "over_the_free_gas_and_the_bare_film_eV": {"products": {"r²SCAN+rVV10": -1.47, "r²SCAN": -1.27, "rev-vdW-DF2": -1.2, "PBE0-D3(BJ)": -1.32}}, "r²SCAN+rVV10": {"zero-point_energies_to_add_eV": {"products": 0.08}, "bare_film": {"M's_neighbours_Å": "O 2.39, O 2.41, O 2.47, O 2.51, O 2.61, O 2.63, O 2.65, O 2.94", "X's_neighbours_Å": "Hf 2.03, La 2.32, La 2.39", "angles_at_X_from_M_degrees": [100, 115], "distances_Å": {"M–X": 2.39}, "Bader_charges": {"M": 2.15, "X": -1.33}, "gap_at_Γ_eV": {"r²SCAN+rVV10": 4.2, "PBE0-D3(BJ)": 5.87}}, "products": {"distances_Å": {"M–X": 2.58, "M–Y": 2.94, "Y–H": 1.64, "X–H": 0.99}, "Bader_charges": {"M": 2.16, "X": -1.38, "Y": -0.83, "H": 0.65}, "Y's_neighbours_Å": "La 2.47, La 2.70, La 2.94", "other_bonds_changed": {"made": {"La–F(Y)": 2}}, "gap_at_Γ_eV": {"r²SCAN+rVV10": 3.98, "PBE0-D3(BJ)": 5.85}}, "rates": {"25 °C": {"free_energy_of_reaction_eV": -1.02}, "400 °C": {"free_energy_of_reaction_eV": -0.53}, "900 °C": {"free_energy_of_reaction_eV": 0.1}}}, "doubts": ["It isn't known whether the film goes back to what it was once the gas is taken away."]}, {"cell": 1, "atoms_M_and_X": [34, 81], "chosen_for": "being typical", "outcome": "Once put beside the bond, the molecule falls apart with no barrier. It was let go from a structure that the potential had relaxed with the molecule held together, which is no minimum, and which r²SCAN+rVV10 at 400 eV puts about 0.6 eV over the free gas. M and X stay bonded in the products.", "over_the_free_gas_and_the_bare_film_eV": {"products": {"r²SCAN+rVV10": -1.32, "r²SCAN": -1.11, "rev-vdW-DF2": -1.03, "PBE0-D3(BJ)": -1.23}}, "r²SCAN+rVV10": {"zero-point_energies_to_add_eV": {"products": 0.08}, "bare_film": {"M's_neighbours_Å": "O 2.39, O 2.40, O 2.41, O 2.52, O 2.53, O 2.66, O 2.68", "X's_neighbours_Å": "Hf 1.96, La 2.27, La 2.40", "angles_at_X_from_M_degrees": [100, 106], "distances_Å": {"M–X": 2.4}, "Bader_charges": {"M": 2.13, "X": -1.3}, "gap_at_Γ_eV": {"r²SCAN+rVV10": 4.2, "PBE0-D3(BJ)": 5.87}}, "products": {"distances_Å": {"M–X": 2.52, "M–Y": 2.42, "Y–H": 2.54, "X–H": 1.04}, "Bader_charges": {"M": 2.17, "X": -1.36, "Y": -0.8, "H": 0.63}, "Y's_neighbours_Å": "Hf 2.11, La 2.42, La 2.64", "other_bonds_changed": {"made": {"Hf–F(Y)": 1, "La–F(Y)": 1}}, "gap_at_Γ_eV": {"r²SCAN+rVV10": 3.98, "PBE0-D3(BJ)": 5.89}}, "rates": {"25 °C": {"free_energy_of_reaction_eV": -0.81}, "400 °C": {"free_energy_of_reaction_eV": -0.22}, "900 °C": {"free_energy_of_reaction_eV": 0.56}}}}, {"cell": 2, "atoms_M_and_X": [25, 58], "chosen_for": "a low top", "outcome": "Once put beside the bond, the molecule falls apart with no barrier. It was let go from a structure that the potential had relaxed with the molecule held together, which is no minimum, and which r²SCAN+rVV10 at 400 eV puts about 0.7 eV under the free gas. M and X stay bonded in the products.", "over_the_free_gas_and_the_bare_film_eV": {"products": {"r²SCAN+rVV10": -1.92, "r²SCAN": -1.73, "rev-vdW-DF2": -1.59, "PBE0-D3(BJ)": -1.8}}, "r²SCAN+rVV10": {"zero-point_energies_to_add_eV": {"products": 0.07}, "bare_film": {"M's_neighbours_Å": "O 2.24, O 2.26, O 2.43, O 2.47, O 2.57", "X's_neighbours_Å": "Hf 2.01, La 2.40, La 2.43", "angles_at_X_from_M_degrees": [118, 129], "distances_Å": {"M–X": 2.43}, "Bader_charges": {"M": 2.14, "X": -1.34}, "gap_at_Γ_eV": {"r²SCAN+rVV10": 4.23, "PBE0-D3(BJ)": 6.05}}, "products": {"distances_Å": {"M–X": 2.56, "M–Y": 2.48, "Y–H": 3.66, "X–H": 0.98}, "Bader_charges": {"M": 2.18, "X": -1.32, "Y": -0.84, "H": 0.59}, "Y's_neighbours_Å": "La 2.48, La 2.64, La 2.73", "other_bonds_changed": {"made": {"Hf–O": 1, "La–F(Y)": 2, "La–O": 1}, "parted": {"La–O": 1}}, "gap_at_Γ_eV": {"r²SCAN+rVV10": 4.35, "PBE0-D3(BJ)": 6.24}}, "rates": {"25 °C": {"free_energy_of_reaction_eV": -1.49}, "400 °C": {"free_energy_of_reaction_eV": -1.02}, "900 °C": {"free_energy_of_reaction_eV": -0.42}}}, "doubts": ["Some of these results are doubtful; see the notes after them."], "notes_on_the_results": {"doubts": ["In the products, the reacting atoms have an imaginary vibration, of 169 cm⁻¹, so a lower structure may lie near."]}}, {"cell": 2, "atoms_M_and_X": [26, 52], "chosen_for": "low products", "outcome": "Once put beside the bond, the molecule falls apart with no barrier. It was let go from a structure that the potential had relaxed with the molecule held together, which is no minimum, and which r²SCAN+rVV10 at 400 eV puts about 0.2 eV under the free gas.", "r²SCAN+rVV10": {"zero-point_energies_to_add_eV": {"products": 0.11}, "bare_film": {"M's_neighbours_Å": "O 2.28, O 2.35, O 2.43, O 2.52, O 2.62, O 2.64, O 2.79", "X's_neighbours_Å": "La 2.24, La 2.28, La 2.52", "angles_at_X_from_M_degrees": [91, 147], "distances_Å": {"M–X": 2.28}, "Bader_charges": {"M": 2.12, "X": -1.35}, "gap_at_Γ_eV": {"r²SCAN+rVV10": 4.23, "PBE0-D3(BJ)": 6.05}}, "products": {"distances_Å": {"M–X": 2.82, "M–Y": 2.39, "Y–H": 2.39, "X–H": 0.98}, "Bader_charges": {"M": 2.17, "X": -1.33, "Y": -0.82, "H": 0.57}, "other_bonds_changed": {"made": {"Hf–F(Y)": 1, "La–O(X)": 1, "La–F(Y)": 2}, "parted": {"La–O(X)": 1}}, "gap_at_Γ_eV": {"r²SCAN+rVV10": 4.25, "PBE0-D3(BJ)": 6.09}}}}, {"cell": 2, "atoms_M_and_X": [29, 69], "chosen_for": "being typical", "outcome": "Once put beside the bond, the molecule falls apart with no barrier. It was let go from a structure that the potential had relaxed with the molecule held together, which is no minimum, and which r²SCAN+rVV10 at 400 eV puts about 0.5 eV over the free gas. M and X stay bonded in the products.", "r²SCAN+rVV10": {"zero-point_energies_to_add_eV": {"products": 0.11}, "bare_film": {"M's_neighbours_Å": "O 2.40, O 2.45, O 2.46, O 2.48, O 2.55, O 2.59, O 2.67, O 3.08", "X's_neighbours_Å": "Hf 2.09, La 2.33, La 2.38, La 2.55", "angles_at_X_from_M_degrees": [90, 102, 103], "distances_Å": {"M–X": 2.55}, "Bader_charges": {"M": 2.15, "X": -1.34}, "gap_at_Γ_eV": {"r²SCAN+rVV10": 4.23, "PBE0-D3(BJ)": 6.05}}, "products": {"distances_Å": {"M–X": 2.86, "M–Y": 2.94, "Y–H": 1.34, "X–H": 1.01}, "Bader_charges": {"M": 2.15, "X": -1.38, "Y": -0.8, "H": 0.66}, "Y's_neighbours_Å": "Hf 2.20, La 2.65, La 2.94", "other_bonds_changed": {"made": {"Hf–F(Y)": 1, "La–F(Y)": 1}}, "gap_at_Γ_eV": {"r²SCAN+rVV10": 4.24, "PBE0-D3(BJ)": 6.08}}}}, {"cell": 2, "atoms_M_and_X": [33, 84], "chosen_for": "a low top", "no_result": "r²SCAN+rVV10 gave no result here. The products didn't come to rest."}, {"cell": 2, "atoms_M_and_X": [40, 47], "chosen_for": "being typical", "outcome": "Once put beside the bond, the molecule falls apart with no barrier. It was let go from a structure that the potential had relaxed with the molecule held together, which is no minimum, and which r²SCAN+rVV10 at 400 eV puts about 0.2 eV over the free gas. The products' lowest form is 0.16 eV under the path's own end. M and X stay bonded in the products.", "over_the_free_gas_and_the_bare_film_eV": {"products": {"r²SCAN+rVV10": -0.84, "r²SCAN": -0.65, "rev-vdW-DF2": -0.58, "PBE0-D3(BJ)": -0.81}}, "r²SCAN+rVV10": {"zero-point_energies_to_add_eV": {"products": 0.1}, "bare_film": {"M's_neighbours_Å": "O 2.39, O 2.55, O 2.58, O 2.61, O 2.68, O 2.69, O 2.76, O 2.87, O 2.99", "angles_at_X_from_M_degrees": [92, 98, 140], "distances_Å": {"M–X": 2.58}, "Bader_charges": {"M": 2.21, "X": -1.34}, "gap_at_Γ_eV": {"r²SCAN+rVV10": 4.23, "PBE0-D3(BJ)": 6.05}}, "products": {"distances_Å": {"M–X": 2.68, "M–Y": 2.27, "Y–H": 3.59, "X–H": 1.0}, "Bader_charges": {"M": 2.23, "X": -1.37, "Y": -0.8, "H": 0.63}, "Y's_neighbours_Å": "La 2.27, La 2.31", "other_bonds_changed": {"made": {"Hf–O": 1, "La–O": 3, "La–F(Y)": 1}, "parted": {"La–O": 2, "La–O(X)": 1, "La(M)–O": 1}}, "gap_at_Γ_eV": {"r²SCAN+rVV10": 4.02, "PBE0-D3(BJ)": 5.89}}, "atoms_about_M_in_the_products_Å": "La(M) 0.00 0.00 0.00; F(Y) 0.24 0.35 -2.23; O -0.90 -2.03 0.54; O 2.14 -1.01 -0.66; H(H) -1.80 1.81 0.34; O 1.10 2.44 0.11; O(X) -1.83 1.84 -0.67; O -1.97 -0.90 -1.62; O -1.26 1.64 1.84; O 1.85 0.38 2.31; O -3.15 -0.24 0.66; Hf -3.35 0.56 -1.58; O 2.35 1.86 -2.51; Hf -2.93 0.54 2.55; La -0.44 3.86 1.52; O -0.10 3.18 -3.00; La 0.40 -0.40 -4.41; Hf -1.81 3.64 -1.96; O -2.96 2.25 -2.92; O -3.29 4.23 -0.73", "rates": {"25 °C": {"free_energy_of_reaction_eV": -0.35}, "400 °C": {"free_energy_of_reaction_eV": 0.19}, "900 °C": {"free_energy_of_reaction_eV": 0.9}}}}], "run_times": ["a relaxation of the film alone, in VASP, with no result: 7,528 s on 16 vCPUs (Intel Xeon).", "r²SCAN+rVV10 relaxation of the film alone, in VASP, 2 runs (110 atoms): 914 to 8,326 s each on 16 vCPUs (AMD EPYC).", "a search for the reaction's paths with the learned potential PET-MAD and D3(BJ), 2 runs (112 atoms): 4,467 to 6,239 s each on 8 vCPUs (AMD EPYC).", "r²SCAN+rVV10 search for the saddle and its two sides, in VASP, with the learned potential PET-MAD choosing the steps, 7 runs (112 atoms): 1,788 to 17,561 s each on 16 vCPUs (AMD EPYC, Intel Xeon).", "r²SCAN+rVV10 relaxation of the products, in VASP, with the learned potential PET-MAD choosing the steps, 7 runs (112 atoms): 778 to 13,805 s each on 16 vCPUs (AMD EPYC, Intel Xeon).", "single points in r²SCAN+rVV10, then rev-vdW-DF2, then r²SCAN, then PBE0-D3(BJ), in VASP, 9 runs (2 to 112 atoms): 238 to 20,645 s each on 16 vCPUs (AMD EPYC, Intel Xeon).", "r²SCAN+rVV10 vibrations of the reacting atoms, by finite differences, in VASP, 12 runs (110 to 112 atoms): 1,824 to 25,661 s each on 16 vCPUs (AMD EPYC, Intel Xeon).", "single points with other spins, in VASP, with no result as it passed its time limit, 2 runs: 10,804 s each on 16 vCPUs (AMD EPYC, Intel Xeon).", "r²SCAN+rVV10 single points with no spin, opposed spins and as a triplet, in VASP, 2 runs (112 atoms): 5,542 to 7,392 s each on 32 vCPUs (AMD EPYC, Intel Xeon).", "r²SCAN+rVV10 relaxation of the film once the gas is taken out, in VASP, with the learned potential PET-MAD choosing the steps, 6 runs (110 atoms): 1,457 to 12,084 s each on 16 vCPUs (AMD EPYC, Intel Xeon).", "r²SCAN+rVV10 single points with no spin, opposed spins and as a triplet, in VASP, 4 runs (112 atoms): 5,741 to 9,311 s each on 16 vCPUs (AMD EPYC, Intel Xeon).", "r²SCAN+rVV10 relaxation and vibrations of the free gas, in VASP (2 atoms): 341 s on 16 vCPUs (Intel Xeon)."]}